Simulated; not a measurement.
{"formula": "Ti6C2N", "space_group": "P4_2/mnm", "property": "electron–phonon coupling and superconductivity", "method": {"name": "Harmonic phonons and their coupling to the electrons by linear response in r²SCAN, without spin–orbit coupling, and then the isotropic Eliashberg equations, with an assumed μ* of 0.13, the conventional value (arXiv:cond-mat/9604124), which we take at the phonons' root mean square energy", "program": "dft", "known_error": "In our tests on 39 superconductors it gave 0.3 to 5.5 times the measured transition temperature, and typically 1.3 times, on 20 its λ was typically 1.5 times the value inferred from experiment, and a few metals that hardly superconduct, or don't, got transitions of up to 12 K."}, "notes": ["The mesh of phonons stands for a supercell 14 Å wide. The electrons' smearing of 0.4 eV, with which the phonons were calculated, can hide a weak charge-density wave. For the sums over the Fermi surface, the phonons and their coupling were interpolated onto a much denser mesh.", "A transition temperature of zero means that none was found down to 0.1 K.", "Our own script gets the gap at 0 K, which is Δ and not 2Δ, from the isotropic transition by Mitrović's fit, the coherence length from that gap, and the penetration depth from λ and the plasma energy, as means over directions for a crystal without defects."], "caution": "Some of these results are doubtful; see the notes after them.", "structure": {"cell": {"a": 4.986, "c": 9.289}, "sites": [["Ti", "4f", 0.297, 0.297, 0], ["Ti", "8j", 0.2985, 0.2985, 0.3361], ["C", "4e", 0, 0, 0.3322], ["N", "2a", 0, 0, 0]], "relaxed_in": "r²SCAN", "starting_structure": "a calculated one from the Alexandria database"}, "values": {"electron_phonon_coupling_lambda": 0.37, "lambda_by_the_element_that_moves": {"Ti": 0.3, "C": 0.05, "N": 0.02}, "three_lowest_branches_share_of_lambda_percent": 7, "most_strongly_coupled_share_of_the_zone_that_gives_half_of_lambda_percent": 46, "superconducting_temperature_K": 0.31, "superconducting_temperature_at_other_mu_star_K": {"0.10": 0.87, "0.16": 0}, "superconducting_temperature_anisotropic_K": 0.37, "superconducting_temperature_by_mcmillans_formula_K": 0.35, "superconducting_temperature_by_allen_and_dynes_formula_K": 0.36, "superconducting_gap_meV": 0.048, "london_penetration_depth_nm": 62, "coherence_length_nm": 1100, "sommerfeld_coefficient_with_phonon_enhancement_mJ_per_K2_per_mol_of_formula_units": 16, "states_of_both_spins_at_fermi_level_per_eV_per_atom": 0.56, "plasma_energy_eV": 3.7, "root_mean_square_fermi_speed_1e6_m_per_s": 0.35, "coupling_weighted_logarithmic_mean_phonon_energy_meV": 32, "coupling_weighted_root_mean_square_phonon_energy_meV": 40, "lambda_times_mean_square_phonon_energy_meV2": 590, "phonon_energy_below_which_half_of_lambda_lies_meV": 30, "highest_phonon_energy_meV": 86}, "ground_state": {"method": "r²SCAN", "program": "dft", "energy_above_hull_meV_per_atom": 4, "magnetic_order": "none"}, "notes_on_the_results": {"notes": ["The anisotropic transition temperature is from equations that let the gap vary over the Fermi surface, and follow the density of states away from the Fermi level. At a quarter of that temperature, the middle 90% of the states at the Fermi level have gaps of 0.037 to 0.065 meV, a spread of 52% of their mean. With a transition under 1 K, that spread is unsure, and isn't among the values.", "With an eighth of the points on the mesh for the Fermi surface, λ comes out 2% lower, and the transition within 0.1 K. The density of states on the mesh for the Fermi surface is 4% above the converged one, so λ is probably about as much too high. The figure that is given for the states at the Fermi level is the converged one, and not the mesh's. The phonons' own mesh wasn't refined. At q = (0, 0, 0.5), q = (0.5, 0, 0.5) and q = (0.5, 0.5, 0.5) in the reciprocal axes of the cell that is given, where a distortion would double the primitive cell, the phonons are merely interpolated, so an instability there could be missed."]}, "run_times": {"this_property": ["r²SCAN single point, 2 runs (18 atoms): 16 s (75 k-points) and 17 s (384 k-points) on 4 vCPUs.", "r²SCAN relaxation (18 atoms, 192 k-points, 2 steps): 43 s on 4 vCPUs (Intel Xeon Platinum 8488C).", "r²SCAN DFPT electron–phonon coupling with its ground state, Boltzmann resistivity and Eliashberg equations (18 atoms, 64 k-points, 8-point q-mesh, 1,728-point fine k- and q-mesh): 3.0 h on 60 vCPUs (Intel Xeon).", "Together these used 182 vCPU-hours."]}}